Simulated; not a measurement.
{"formula": "NbV5Sb2", "space_group": "P-4m2", "property": "magnetic ground state among collinear orders", "method": {"name": "r²SCAN", "program": "dft", "known_error": "On metals of V to Ni other than oxides and halides in our tests, it told rightly whether a magnet has a net moment or is an antiferromagnet in 82 of 96, made strong magnets' net moments 14% too large on average, and gave moments to 13 of 22 that have no magnetic order. Its competing phases and elements may have used any of our builds. Put on one zero, their energies agreed within 0.13 meV per atom in nine of ten, but about one magnetic run in fifty ended in another state."}, "notes": ["The values leave out spin–orbit coupling.", "This is the lowest state found from eight collinear starts."], "structure": {"cell": {"a": 4.969, "c": 5.001}, "sites": [["Nb", "1a", 0, 0, 0], ["V", "1d", 0, 0, 0.5], ["V", "4k", 0.2501, 0.5, 0.2405], ["Sb", "2g", 0, 0.5, 0.7342]], "relaxed_in": "r²SCAN", "starting_structure": "a calculated one from the Open Quantum Materials Database"}, "values": {"magnetic_order": "none", "kind_of_order_is_decided_in_this_method": true, "net_moment_μB_per_formula_unit": 0.0}, "ground_state": {"method": "r²SCAN", "program": "dft", "energy_above_hull_meV_per_atom": 35}}